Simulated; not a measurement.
{"material": "amorphous SiO₂/largely crystalline HfO₂ with an oxide layer of 50% Ba and 50% Ga", "family": "dipole layers between amorphous silica and largely crystalline hafnia", "design": {"dopant": "Ga", "codopant": "Ba", "share": 50}, "added_cations_1e14_per_cm2": {"Ba": 3.63, "Ga": 3.63}, "method": "Learned potentials made this structure. NEP89 quenched the two films, and PET-MAD relaxed them, and then, with every mass set to 25 u, melted the middle of the stack at 5000 K, held it at 3200 K for 4.5 ps, cooled it to 1400 K in 9 ps and then to 100 K, and relaxed it. r²SCAN at 500 eV (PAW, Γ point, dipole correction) then relaxed it for up to 12 steps, towards 0.12 eV/Å. Atoms tagged 0 stayed where the potentials put them, and those tagged 2 moved as one body. The undoped stacks' and crystalline oxides' values were calculated beforehand in the DFT code, with the same PAW files. A threshold shift is the vacuum step of a blank, which is the same stack with a layer of HfO₂, less this stack's.", "check_against_measurements": "This method missed its check: for six elements, differences between mean shifts were 0.32 V off, where 0.25 was allowed and predicting no change gives 0.44. That supports a large change's direction, and not its size. The other quantities are unchecked. No measured shift was compared for Ba. No measured shift was compared for Ga.", "limits": "There is no silicon channel, gate metal or fixed charge, and the layer was put at the interface by hand. The potentials have no explicit long-range electrostatics. PET-MAD's energies favour large dipoles more than r²SCAN's do, so it probably exaggerates differences between layers. The slab's free faces can set its gap. The melt's height is fixed by an assumed volume for each oxide, which the added thickness mostly repeats.", "note": "This is one small glass. Its step scatters from glass to glass by 0.6 to 1.2 V, depending on the layer, so only the mean of many is a prediction. A state's shares are as the DFT code divides it among the atoms, and another division would give other shares.", "zero_of_the_shifts": "The blank only adds HfO₂ to HfO₂, which should shift nothing, yet its vacuum step lies 0.26 ± 0.05 V from that of the stack with no layer, for an unknown cause. So the zero of these shifts is unsure by about that much, and those from the blank were mostly more negative than the measured ones.", "threshold_shift_of_all_cells_V": {"mean": -0.695, "standard_error": 0.082, "cells": 128, "mean_from_the_stack_with_no_layer": -0.43}, "r2SCAN": {"vacuum_step_hafnia_less_silica_eV": -0.796, "slab_gap_eV": 4.11, "highest_filled_state_shares": {"O": 0.94, "Si": 0.0, "Hf": 0.05, "Ga": 0.0, "Ba": 0.0}, "lowest_empty_state_shares": {"O": 0.6, "Si": 0.07, "Hf": 0.08, "Ga": 0.18, "Ba": 0.07}, "threshold_shift_V": -0.906, "largest_force_left_eV_per_angstrom": 0.084, "dopants": {"Ba": {"effective_coordination_number": 5.45, "oxygen_bond_angstrom": 2.722, "share_of_its_oxygens_on_Si": 0.36, "share_of_its_oxygens_on_Hf": 0.59}, "Ga": {"effective_coordination_number": 3.86, "oxygen_bond_angstrom": 1.853, "share_of_its_oxygens_on_Si": 0.38, "share_of_its_oxygens_on_Hf": 0.54}}, "Si_O_Si_bridges": 44, "oxygens_on_one_Si": 8, "O_O_bonds": 0}, "structure_from_the_learned_potentials": {"cell_angstrom": [10.5, 10.5, 29.0], "elements": "O O O O O Si Si Si Si O Si Si O O O O O O O O Si Si O O Si Si O O O O Si O O Si Si O O Si O O Si Si Si Si O Si O O O O O O Si Si O O O Si O O O O O Si O O O O O Si O O Hf O Hf Hf Hf Hf O O O O O O O O O O O Hf O O O O O O O O O O O O O O Hf Hf Hf O O O O O Hf Hf Hf O O O O O Hf Hf Hf Hf Hf Hf O Hf O Hf Hf O O O O O Hf Hf O O Hf O O O Ga Ga O Ba O Ba O O Ga Ba O O O Ba O O Ga O", "tags": "011010011110010011100101011000111100001111111011100001110000000000111001221111211121211221222121121212211212212121211212122122221122111121222112111111111111111111", "positions_angstrom": [[1.5, 6.109, 8.586], [10.468, 1.959, 11.75], [10.444, 7.417, 12.265], [9.453, 1.032, 5.259], [0.05, 9.932, 11.795], [4.208, 8.184, 6.264], [9.647, 2.476, 6.054], [9.287, 6.484, 11.613], [0.821, 8.543, 11.444], [3.817, 9.39, 10.474], [7.525, 4.125, 9.576], [3.072, 6.487, 8.452], [7.533, 4.379, 7.955], [9.462, 5.02, 12.442], [8.498, 3.562, 5.64], [2.8, 2.696, 7.578], [2.39, 1.728, 9.93], [8.661, 3.086, 14.31], [6.854, 2.732, 10.184], [9.347, 2.106, 7.617], [7.524, 4.675, 6.368], [9.211, 4.558, 14.194], [7.769, 8.031, 7.697], [1.533, 4.019, 11.156], [6.704, 9.218, 7.727], [0.23, 7.035, 8.95], [7.81, 7.077, 11.808], [3.265, 4.152, 5.493], [8.193, 6.123, 5.984], [9.105, 8.671, 5.457], [2.628, 2.831, 11.124], [5.884, 2.335, 12.716], [9.259, 0.511, 9.751], [6.709, 1.705, 11.425], [9.963, 10.041, 5.77], [0.976, 9.902, 5.251], [5.645, 8.907, 6.542], [2.952, 1.328, 8.442], [5.79, 0.472, 10.978], [3.058, 2.107, 12.605], [6.392, 6.238, 11.626], [3.761, 7.88, 11.035], [9.602, 0.702, 11.323], [4.417, 3.13, 12.692], [9.685, 6.381, 10.03], [2.338, 2.895, 6.021], [8.091, 0.981, 11.996], [3.539, 6.72, 9.961], [6.678, 5.369, 10.26], [3.351, 7.867, 7.617], [0.69, 3.065, 5.889], [9.98, 10.101, 7.392], [4.397, 5.188, 6.132], [5.013, 10.228, 9.808], [5.951, 9.108, 9.141], [4.199, 4.114, 13.933], [5.934, 4.643, 5.928], [2.359, 10.478, 5.866], [3.961, 5.355, 7.7], [3.424, 9.337, 5.444], [2.252, 0.192, 7.498], [2.692, 1.472, 5.271], [4.458, 0.77, 8.706], [8.807, 7.499, 6.59], [10.143, 7.243, 7.454], [4.354, 6.725, 5.517], [0.759, 8.333, 9.82], [9.062, 3.918, 9.953], [6.236, 5.256, 12.868], [9.003, 0.622, 8.174], [7.481, 0.161, 7.744], [2.359, 8.084, 11.928], [4.003, 5.048, 23.321], [5.153, 3.298, 23.745], [8.117, 8.779, 19.666], [5.529, 3.346, 18.017], [5.769, 5.212, 14.831], [0.422, 10.168, 18.433], [10.403, 3.307, 23.749], [4.318, 1.552, 17.785], [9.88, 8.326, 18.96], [4.407, 6.792, 14.947], [2.711, 3.305, 23.696], [1.688, 3.329, 20.052], [5.474, 5.049, 21.932], [6.957, 4.956, 18.188], [5.856, 3.636, 16.038], [5.473, 8.55, 21.929], [10.4, 10.306, 23.744], [5.493, 10.336, 18.124], [7.958, 10.305, 23.695], [8.0, 8.554, 21.738], [5.474, 1.552, 21.926], [9.257, 0.118, 19.492], [2.709, 10.302, 23.692], [9.197, 3.068, 19.247], [5.156, 7.359, 11.712], [2.753, 1.557, 21.737], [4.126, 3.289, 19.585], [2.751, 8.556, 21.732], [10.069, 7.307, 16.354], [5.15, 10.301, 23.742], [5.148, 6.799, 23.744], [4.089, 10.244, 19.575], [0.566, 6.868, 18.147], [1.339, 10.307, 22.219], [2.907, 1.628, 19.522], [8.002, 5.053, 21.74], [10.399, 6.803, 23.745], [1.773, 8.643, 17.982], [7.957, 6.807, 23.695], [6.507, 6.898, 16.31], [6.592, 3.301, 22.22], [7.937, 1.607, 19.634], [1.342, 3.307, 22.221], [1.616, 10.262, 20.13], [4.446, 8.258, 17.814], [8.003, 1.556, 21.738], [5.239, 9.959, 15.991], [7.96, 3.304, 23.696], [2.975, 5.011, 19.522], [4.001, 8.55, 23.318], [9.252, 8.554, 23.323], [8.238, 4.807, 19.658], [6.588, 6.801, 22.22], [9.255, 5.053, 23.324], [2.707, 6.806, 23.688], [4.006, 1.551, 23.32], [1.837, 5.323, 17.854], [5.762, 6.689, 18.465], [6.59, 10.302, 22.219], [0.223, 8.556, 21.933], [10.284, 0.017, 16.538], [6.734, 3.254, 20.087], [4.247, 6.795, 19.894], [7.139, 6.832, 20.038], [9.255, 1.556, 23.324], [3.059, 8.473, 19.594], [0.225, 1.56, 21.933], [2.752, 5.051, 21.735], [1.337, 6.805, 22.216], [6.733, 10.353, 20.084], [1.613, 1.318, 18.004], [0.223, 5.055, 21.931], [5.058, 8.136, 15.989], [10.264, 3.662, 11.226], [0.13, 4.783, 14.872], [1.959, 6.397, 14.196], [8.072, 5.64, 14.739], [2.66, 0.431, 15.483], [4.487, 5.154, 17.978], [1.422, 8.938, 14.688], [10.289, 9.027, 15.428], [0.204, 3.423, 17.24], [4.106, 3.615, 11.134], [6.885, 1.456, 17.9], [9.654, 5.602, 18.61], [7.509, 1.019, 15.015], [8.506, 8.866, 14.902], [1.626, 6.833, 20.034], [8.279, 7.232, 15.715], [6.919, 8.697, 18.122]]}, "structure_after_r2SCAN": {"cell_angstrom": [10.5, 10.5, 29.0], "elements": "O O O O O Si Si Si Si O Si Si O O O O O O O O Si Si O O Si Si O O O O Si O O Si Si O O Si O O Si Si Si Si O Si O O O O O O Si Si O O O Si O O O O O Si O O O O O Si O O Hf O Hf Hf Hf Hf O O O O O O O O O O O Hf O O O O O O O O O O O O O O Hf Hf Hf O O O O O Hf Hf Hf O O O O O Hf Hf Hf Hf Hf Hf O Hf O Hf Hf O O O O O Hf Hf O O Hf O O O Ga Ga O Ba O Ba O O Ga Ba O O O Ba O O Ga O", "tags": "011010011110010011100101011000111100001111111011100001110000000000111001221111211121211221222121121212211212212121211212122122221122111121222112111111111111111111", "positions_angstrom": [[1.5, 6.109, 8.586], [10.506, 1.945, 11.705], [10.46, 7.408, 12.23], [9.453, 1.032, 5.259], [0.016, 9.92, 11.762], [4.208, 8.184, 6.264], [9.647, 2.476, 6.054], [9.3, 6.508, 11.549], [0.838, 8.549, 11.448], [3.813, 9.396, 10.452], [7.534, 4.128, 9.561], [3.072, 6.487, 8.452], [7.533, 4.379, 7.955], [9.468, 5.038, 12.321], [8.498, 3.562, 5.64], [2.8, 2.696, 7.578], [2.397, 1.723, 9.928], [8.758, 3.112, 14.072], [6.829, 2.751, 10.148], [9.347, 2.106, 7.617], [7.524, 4.675, 6.368], [9.282, 4.586, 14.032], [7.769, 8.031, 7.697], [1.536, 4.024, 11.107], [6.704, 9.218, 7.727], [0.24, 7.051, 8.941], [7.834, 7.127, 11.745], [3.265, 4.152, 5.493], [8.193, 6.123, 5.984], [9.105, 8.671, 5.457], [2.645, 2.858, 11.09], [5.887, 2.393, 12.673], [9.255, 0.504, 9.739], [6.702, 1.735, 11.399], [9.963, 10.041, 5.77], [0.976, 9.902, 5.251], [5.645, 8.907, 6.542], [2.952, 1.328, 8.442], [5.777, 0.494, 10.977], [3.09, 2.172, 12.58], [6.427, 6.288, 11.538], [3.781, 7.883, 11.004], [9.601, 0.707, 11.304], [4.447, 3.222, 12.639], [9.674, 6.381, 9.973], [2.338, 2.895, 6.021], [8.091, 1.019, 11.95], [3.576, 6.707, 9.944], [6.714, 5.414, 10.183], [3.351, 7.867, 7.617], [0.69, 3.065, 5.889], [9.98, 10.101, 7.392], [4.397, 5.188, 6.132], [5.017, 10.235, 9.808], [5.962, 9.116, 9.146], [4.204, 4.228, 13.853], [5.934, 4.643, 5.928], [2.359, 10.478, 5.866], [3.961, 5.355, 7.7], [3.424, 9.337, 5.444], [2.252, 0.192, 7.498], [2.692, 1.472, 5.271], [4.458, 0.77, 8.706], [8.807, 7.499, 6.59], [10.143, 7.243, 7.454], [4.354, 6.725, 5.517], [0.764, 8.341, 9.813], [9.067, 3.881, 9.917], [6.266, 5.267, 12.742], [9.003, 0.622, 8.174], [7.481, 0.161, 7.744], [2.377, 8.055, 11.871], [4.227, 5.207, 22.93], [5.377, 3.456, 23.355], [8.335, 8.933, 19.273], [5.756, 3.466, 17.727], [5.856, 5.317, 14.697], [0.638, 10.299, 18.036], [10.627, 3.465, 23.359], [4.542, 1.696, 17.489], [10.103, 8.474, 18.594], [4.49, 6.936, 14.705], [2.935, 3.463, 23.306], [1.887, 3.488, 19.628], [5.698, 5.207, 21.541], [7.181, 5.122, 17.8], [6.051, 3.675, 15.748], [5.696, 8.709, 21.538], [10.624, 10.464, 23.354], [5.687, 10.476, 17.798], [8.182, 10.463, 23.304], [8.224, 8.712, 21.347], [5.698, 1.71, 21.536], [9.466, 0.267, 19.069], [2.932, 10.46, 23.301], [9.397, 3.22, 18.891], [5.206, 7.408, 11.641], [2.976, 1.715, 21.346], [4.326, 3.459, 19.24], [2.974, 8.714, 21.342], [10.249, 7.439, 15.98], [5.374, 10.459, 23.351], [5.372, 6.957, 23.354], [4.296, 10.386, 19.251], [0.768, 7.015, 17.773], [1.562, 10.465, 21.828], [3.121, 1.768, 19.143], [8.225, 5.211, 21.349], [10.623, 6.962, 23.355], [1.989, 8.784, 17.58], [8.18, 6.966, 23.304], [6.627, 7.052, 15.981], [6.816, 3.459, 21.829], [8.161, 1.748, 19.261], [1.566, 3.466, 21.83], [1.817, 10.419, 19.734], [4.658, 8.438, 17.51], [8.227, 1.715, 21.348], [5.364, 10.118, 15.658], [8.184, 3.463, 23.306], [3.183, 5.172, 19.124], [4.225, 8.708, 22.927], [9.475, 8.712, 22.932], [8.449, 4.962, 19.274], [6.812, 6.959, 21.83], [9.478, 5.212, 22.933], [2.931, 6.964, 23.297], [4.23, 1.709, 22.93], [2.073, 5.513, 17.425], [5.968, 6.832, 18.107], [6.813, 10.46, 21.829], [0.447, 8.714, 21.542], [10.428, 0.155, 16.171], [6.937, 3.403, 19.688], [4.454, 6.927, 19.525], [7.358, 6.993, 19.651], [9.479, 1.714, 22.933], [3.263, 8.618, 19.212], [0.448, 1.718, 21.542], [2.976, 5.209, 21.344], [1.561, 6.963, 21.826], [6.944, 10.499, 19.7], [1.857, 1.423, 17.599], [0.446, 5.213, 21.54], [5.184, 8.306, 15.659], [10.274, 3.653, 11.189], [0.216, 4.807, 14.676], [2.046, 6.465, 14.16], [8.162, 5.682, 14.569], [2.792, 0.601, 15.074], [4.71, 5.292, 17.58], [1.512, 9.104, 14.271], [10.407, 9.171, 15.053], [0.464, 3.531, 16.962], [4.111, 3.654, 11.071], [7.098, 1.587, 17.542], [9.892, 5.736, 18.262], [7.658, 1.074, 14.873], [8.618, 8.962, 14.577], [1.837, 6.984, 19.638], [8.426, 7.34, 15.406], [7.158, 8.859, 17.718]]}, "run_times": ["melt and quench of 2 cells with the learned potential PET-MAD, 64 runs (162 atoms): 2,363 to 5,085 s each on 4 vCPUs (AMD EPYC, Intel Xeon).", "r²SCAN relaxation, 128 runs (162 atoms): 105 to 721 s each on 16 vCPUs (AMD EPYC, Intel Xeon).", "HSE06 single point, 4 runs (162 atoms): 420 to 1,134 s each on 16 vCPUs (AMD EPYC, Intel Xeon)."]}